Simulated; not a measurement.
{"formula": "Zn3(PO4)2·8H2O", "space_group": "C2/m", "property": "band gap", "method": {"name": "HSE06, without phonons or spin–orbit coupling, but for the values that name the coupling", "program": "dft"}, "notes": ["Coordinates of k are in the reciprocal axes of the conventional cell."], "structure": {"cell": {"a": 9.947, "b": 12.983, "c": 4.646, "beta": 104.99}, "sites": [["Zn", "2a", 0, 0, 0], ["Zn", "4g", 0, 0.3865, 0], ["H", "8j", 0.0357, 0.2159, 0.2802], ["H", "8j", 0.1259, 0.0836, 0.6374], ["H", "8j", 0.129, 0.301, 0.484], ["H", "8j", 0.1901, 0.13, 0.9565], ["P", "4i", 0.3129, 0, 0.384], ["O", "4i", 0.1548, 0, 0.3781], ["O", "4i", 0.394, 0, 0.7144], ["O", "8j", 0.1028, 0.2713, 0.2823], ["O", "8j", 0.1005, 0.1185, 0.806], ["O", "8j", 0.1577, 0.4005, 0.7704]], "relaxed_in": "r²SCAN+rVV10", "starting_structure": "a guess, made by putting other elements into another crystal's structure, and relaxing or resizing it with learned potentials"}, "values": {"band_gap_eV": 6.19, "gap_type": "indirect", "valence_top_at": "zone-boundary point k = (1, 0, −0.5)", "conduction_bottom_at": "Γ", "least_direct_gap_eV": 6.34, "least_direct_gap_at": "Γ", "band_gap_with_spin_orbit_eV": 6.19}, "ground_state": {"method": "r²SCAN+rVV10", "program": "dft", "energy_above_hull_meV_per_atom": 0, "band_gap_eV": 4.8, "magnetic_order": "none"}, "notes_on_the_results": {"notes": ["Spin–orbit coupling doesn't change the gap in r²SCAN on this structure, and so is taken not to change HSE06's."], "on_the_method": {"known_error": "In our tests on 19 crystals other than halides to which it gave over 6 eV, HSE06 missed the measured gap, mostly an edge of absorption, by 0.65 eV on average, and was usually too narrow."}}, "run_times": {"this_property": ["HSE06 single point with band energies (37 atoms, 24 k-points, bands at 3 k-points): 10 s on 16 vCPUs (AMD EPYC).", "r²SCAN single point (37 atoms, 36 k-points): 22 s on 4 vCPUs (Intel Xeon).", "r²SCAN single point (37 atoms, 144 k-points): 13 s on 16 vCPUs (Intel Xeon).", "r²SCAN single point with band energies, 3 runs (37 atoms, 36 k-points): from 7 s (bands at 19 k-points) to 26 s (bands at 92 k-points) on 16 vCPUs (Intel Xeon), summing to 45 s.", "r²SCAN+SOC single point with band energies (37 atoms, 36 k-points, with a search for the band edges over many further k-points): 30 s on 16 vCPUs (Intel Xeon).", "Together these used 28 vCPU-minutes.", "Of these, the runs added for a study of the band edges with spin–orbit coupling (methods run: r²SCAN, r²SCAN+SOC) used 25 vCPU-minutes.", "A calculation may also rest on runs that weren't added for it."]}}